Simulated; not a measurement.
{"conductor": "Mo (bcc)", "boundary": "Σ17 (530)[001] symmetric tilt boundary", "disorientation_deg": 28.1, "guest": "Ta", "series": ["The resistance that guests add to the Σ17 (530)[001] symmetric tilt boundary of Mo (bcc)", "The resistance that Ta adds to conductors' grain boundaries"], "method": "Landauer transmission at zero bias between two semi-infinite perfect crystals, from plane-wave PAW DFT in our DFT code, in r²SCAN, PBEsol and LAK (the meta-GGA of Lebeda, Aschebrock and Kümmel), all on one structure. The junction's potential comes from a slab of 92 atoms, with about 15 Å or more of each crystal, k-points that span 38 Å or more, a Gaussian smearing of 0.1 eV and no search for lower electronic states. Each crystal's potential comes from a bulk run of its own. The plane waves fade out smoothly around 450 eV in r²SCAN, 300 eV in PBEsol and 570 eV in LAK. The conductance per area, G, is averaged over the electrons' energies at 300 K, with the atoms at rest, and is summed over 1,108 inequivalent k-points in r²SCAN, which the program refined. With G₁ and G₂ the perfect crystals' ballistic conductances, the specific resistance is 1/G − (1/G₁ + 1/G₂)/2, a formula that takes the arriving electrons' directions to be randomised. 1 fΩ m² is 10⁻¹⁵ Ω m². Those sizes and methods are of the cell with 3.46 guests per nm². The clean boundary has the same cutoffs, in its own repeat.", "structure_found_by": "The clean boundary is flat, ordered and at 0 K. 2,924 trials on interatomic potentials, ranked by the learned potential PET-MAD, proposed its forms. r²SCAN relaxed the best in a periodic bicrystal, whose boundaries are about 13 Å apart, and this is the lowest that ended soundly, or the simplest that ties with it. It was then set between two perfect crystals at r²SCAN's lattice, which were held at the offset of that bicrystal's grains, and r²SCAN relaxed the 20 Å between them again, in a slab with about 7 Å or more of each. At 1.15 guests per nm², a learned potential proposed the guest's sites, r²SCAN relaxed 6 of them, and the lowest sound one was taken. Each denser cell starts from that site in a smaller repeat, with no new search, so it needn't be the lowest form at its coverage, and whether it would form wasn't calculated. Every cell was relaxed as a bicrystal with guests at one of its two boundaries, whose grains could part and slide, and then between perfect crystals as the clean one was. The guests are an ordered array, and not a random one. The dilute guest had no moment over 0.1 μB, so no cell has spin.", "tests": "On 15 ordered grain boundaries in 11 conductors, 25 Å of each crystal in the slab changed the resistance by at most 0.5%. Relaxing a region about 10 Å thicker around each of those boundaries changed its resistance by at most 2%. As a second code, SIESTA with TBtrans repeated 200 of our smaller ordered boundaries in PBEsol, on the same structures and by the same formula. Of those, 95 had a guest, and 183 were drawn at random. It gave no result on 2 more. Our DFT code's whole resistance differed from SIESTA's by a median 1.3%, and by at most 20%. In seven null tests, in which the guest was the host's own atom in a shaken supercell, the resistance came within 1.5% of the clean boundary's, and our margin for a real change is twice that. Without the refined run, what the guests add in the main method moved by a median 0.2% of the clean boundary's resistance, and by at most 3%, in 51 cells of 19 cases. A null test at copper's coherent twin was then 3.6% off, so without that run the margin is 7% at a boundary that reflects under a tenth.", "lab_check": "We found no usable measurement of what a known amount of an impurity adds to a boundary's resistance. On elemental metals' clean boundaries this method missed its lab check, as in earlier studies, since real polycrystals resisted up to several times as much.", "the_dilute_site": {"about": "In r²SCAN, PBEsol and RPBE, on r²SCAN's structures, scaled to each method's lattice, at a fixed length and at 0 K. A negative energy favours the boundary over the guest's lowest site in the bulk. In 20 tests, twice the area moved such an energy by about 0.04 eV on average (3 to 6% of the mean size), and by 0.2 eV at most. The lab check above isn't of these energies.", "sort": "in place of Mo", "distance_from_the_boundary's_plane_A": 0.57, "segregation_energy_eV": {"r²SCAN": -0.1, "PBEsol": -0.08, "RPBE": -0.08}}, "by_coverage": [{"guests_per_nm2": 1.15, "guests'_spacing_along_their_rows_and_between_those_A": [9.5, 9.2], "doubts": ["Some of these results are doubtful; see the notes after them."], "results": {"r²SCAN": {"specific_resistance_fOhm_m2": 0.883, "conductance_per_fOhm_m2": 0.582, "perfect_crystal's_ballistic_conductance_per_fOhm_m2": 1.2, "percent_of_channels_reflected": 51.4, "program's_estimate_of_the_k_sum's_error_in_the_conductance_percent": 0.8}, "PBEsol": {"specific_resistance_fOhm_m2": 0.828, "conductance_per_fOhm_m2": 0.6111, "perfect_crystal's_ballistic_conductance_per_fOhm_m2": 1.24, "percent_of_channels_reflected": 50.6, "program's_estimate_of_the_k_sum's_error_in_the_conductance_percent": 0.8}, "LAK": {"specific_resistance_fOhm_m2": 0.959, "conductance_per_fOhm_m2": 0.5478, "perfect_crystal's_ballistic_conductance_per_fOhm_m2": 1.15, "percent_of_channels_reflected": 52.5, "program's_estimate_of_the_k_sum's_error_in_the_conductance_percent": 0.8}}, "clean_boundary's_specific_resistance_fOhm_m2": {"r²SCAN": 0.861, "PBEsol": 0.811, "LAK": 0.937}, "added_resistance_fOhm_m2": {"r²SCAN": 0.022, "PBEsol": 0.017, "LAK": 0.022}, "added_as_percent_of_the_clean": {"r²SCAN": 3, "PBEsol": 2, "LAK": 2}, "agreement": "The change is within our margin of 3% in every method.", "in_r²SCAN": {"guest's_neighbours_within_1.25_times_its_shortest_bonds_A": {"Mo": [2.72, 2.75, 2.79, 2.83, 2.85, 2.86, 3.13, 3.14, 3.17, 3.18, 3.19, 3.27, 3.37, 3.41]}, "widening_over_the_clean_boundary_A": 0.02, "grains'_slide_from_the_start_A": 0.01, "largest_change_in_a_distance_under_3.5_A_from_the_start_A": 0.02, "guest's_Bader_charge_e": 0.68}, "notes_on_the_results": {"doubts": ["In r²SCAN and PBEsol and LAK this cell or the clean one lacks the second, refined self-consistent run, so their difference is less sure."]}}, {"guests_per_nm2": 3.46, "guests'_spacing_along_their_rows_and_between_those_A": [3.2, 9.2], "doubts": ["Some of these results are doubtful; see the notes after them."], "results": {"r²SCAN": {"specific_resistance_fOhm_m2": 0.934, "conductance_per_fOhm_m2": 0.5655, "perfect_crystal's_ballistic_conductance_per_fOhm_m2": 1.2, "percent_of_channels_reflected": 52.8, "program's_estimate_of_the_k_sum's_error_in_the_conductance_percent": 0.9}, "PBEsol": {"specific_resistance_fOhm_m2": 0.875, "conductance_per_fOhm_m2": 0.594, "perfect_crystal's_ballistic_conductance_per_fOhm_m2": 1.24, "percent_of_channels_reflected": 52.0, "program's_estimate_of_the_k_sum's_error_in_the_conductance_percent": 0.9}, "LAK": {"specific_resistance_fOhm_m2": 1.03, "conductance_per_fOhm_m2": 0.529, "perfect_crystal's_ballistic_conductance_per_fOhm_m2": 1.16, "percent_of_channels_reflected": 54.3, "program's_estimate_of_the_k_sum's_error_in_the_conductance_percent": 0.9}}, "clean_boundary's_specific_resistance_fOhm_m2": {"r²SCAN": 0.861, "PBEsol": 0.811, "LAK": 0.937}, "added_resistance_fOhm_m2": {"r²SCAN": 0.074, "PBEsol": 0.064, "LAK": 0.089}, "added_as_percent_of_the_clean": {"r²SCAN": 9, "PBEsol": 8, "LAK": 10}, "agreement": "All 3 methods with a value have it raise the resistance, by 8% to 10%.", "in_r²SCAN": {"guest's_neighbours_within_1.25_times_its_shortest_bonds_A": {"Mo": [2.73, 2.74, 2.78, 2.87, 2.88, 2.89, 3.15, 3.17, 3.22, 3.27, 3.37, 3.4], "Ta": [3.15, 3.15]}, "widening_over_the_clean_boundary_A": 0.05, "grains'_slide_from_the_start_A": 0.08, "largest_change_in_a_distance_under_3.5_A_from_the_start_A": 0.09, "guest's_Bader_charge_e": 0.66}, "notes_on_the_results": {"doubts": ["In r²SCAN and PBEsol and LAK this cell or the clean one lacks the second, refined self-consistent run, so their difference is less sure."]}}], "the_boundary": {"about": "In r²SCAN, for the clean boundary in the periodic bicrystal. A bond joins atoms within 3.8 Å. An atom is disturbed if its neighbours lie, as a root mean square, over a tenth of the shortest bond from their places in either grain.", "lattice_constants_A": [3.151, 3.151, 3.151], "energy_J_m2": 2.053, "excess_volume_A3_per_A2": 0.22, "repeat's_area_A2": 28.9, "the_boundary's_plane_is": "a glide plane", "disturbed_atoms_per_nm2": 34.6, "net_bonds_missing_per_nm2": 6.9, "shortest_distances_A": {"bicrystal": {"Mo–Mo": 2.45}, "bulk": {"Mo–Mo": 2.73}}}, "structure_at_3.46_guests_per_nm2": {"guest's_place_among_the_atoms_between_counted_from_0": 16, "repeat_in_the_plane_A": [[3.1508, 0.0, 0.0], [-1.5754, 9.186, 0.0]], "lower_crystal": {"fills_the_heights_below_A": 3.351, "vectors_A": [[3.1508, 0.0, 0.0], [1.5754, 9.186, 0.0], [1.5754, 2.1614, 0.5404]], "atoms_A": [["Mo", 0.395, 1.205, 6.323]]}, "atoms_between_A": [["Mo", -1.179, 8.768, 3.623], ["Mo", 1.968, 1.744, 4.163], ["Mo", 0.392, 3.906, 4.702], ["Mo", 1.967, 6.07, 5.248], ["Mo", 0.397, 8.227, 5.788], ["Mo", 0.398, 1.2, 6.32], ["Mo", 1.968, 3.363, 6.864], ["Mo", 0.401, 5.533, 7.401], ["Mo", -1.178, 7.69, 7.96], ["Mo", 1.967, 0.663, 8.487], ["Mo", 0.371, 2.803, 8.998], ["Mo", 1.956, 5.017, 9.537], ["Mo", 0.465, 7.143, 10.15], ["Mo", 0.455, 0.129, 10.627], ["Mo", 1.841, 2.295, 11.222], ["Mo", 0.279, 4.4, 11.561], ["Ta", -0.84, 6.639, 12.654], ["Mo", 0.611, 8.957, 12.709], ["Mo", 1.347, 4.275, 13.744], ["Mo", -0.099, 2.086, 13.844], ["Mo", -0.589, 9.05, 14.848], ["Mo", 1.007, 6.925, 15.215], ["Mo", -0.402, 4.765, 15.793], ["Mo", 1.172, 2.569, 16.277], ["Mo", 2.664, 0.451, 16.888], ["Mo", -0.486, 7.431, 17.418], ["Mo", 1.107, 5.282, 17.935], ["Mo", -0.459, 3.129, 18.467], ["Mo", 1.11, 0.971, 19.024], ["Mo", 1.105, 7.987, 19.559], ["Mo", -0.464, 5.825, 20.102], ["Mo", 1.109, 3.665, 20.638], ["Mo", 2.682, 1.509, 21.178], ["Mo", -0.47, 8.531, 21.721], ["Mo", 1.106, 6.369, 22.261], ["Mo", -0.464, 4.208, 22.802]], "upper_crystal": {"fills_the_heights_above_A": 23.073, "vectors_A": [[-3.1508, 0.0, 0.0], [-1.5754, -9.186, 0.0], [-1.5754, -2.1614, 0.5404]], "atoms_A": [["Mo", 1.108, 7.991, 19.561]]}}, "run_times": ["r²SCAN relaxation between two leads, in our DFT code (62 atoms): 21 s on one H200.", "r²SCAN relaxation of a bicrystal and its third vector, in our DFT code (144 atoms): 20 s on one H100.", "r²SCAN relaxation of a bicrystal and its third vector, in our DFT code (144 atoms): 219 s on 32 vCPUs (Intel Xeon).", "r²SCAN relaxation between two leads, in our DFT code (186 atoms): 27 s on one H100.", "r²SCAN transmission in our DFT code, in which at least one calculation stopped for want of memory (276 atoms): 1,114 s on 32 vCPUs (AMD EPYC 9755).", "r²SCAN transmission in our DFT code, 3 runs (92 to 276 atoms): 106 to 526 s each on one H100.", "PBEsol transmission in our DFT code, 2 runs (92 to 276 atoms): 821 to 11,739 s each on 32 vCPUs (AMD EPYC, Intel Xeon).", "LAK transmission in our DFT code, in which at least one calculation stopped for want of memory: 409 s on 32 vCPUs (AMD EPYC).", "LAK transmission in our DFT code, 2 runs (92 to 276 atoms): 159 to 631 s each on one H100.", "LAK transmission in our DFT code (92 atoms): 1,602 s on 32 vCPUs (AMD EPYC).", "r²SCAN relaxation of a bicrystal and its third vector, in our DFT code, 2 runs (48 atoms): 49 to 144 s each on 16 vCPUs (AMD EPYC 9755, Intel Xeon 6975P-C).", "r²SCAN relaxation between two leads, in our DFT code (62 atoms): 165 s on 32 vCPUs (AMD EPYC).", "PBEsol transmission in our DFT code (92 atoms): 112 s on one H100."]}